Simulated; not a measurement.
{"formula": "Ni2IrSi", "space_group": "Fmmm", "property": "Mössbauer parameters", "of": {"nucleus": "193Ir"}, "method": {"name": "r²SCAN", "program": "dft", "known_error": "These runs use the DFT code's usual PAW data, as the ground state did."}, "notes": ["The hyperfine field rests on the calculated magnetic order, leaves out its orbital and dipolar parts, which can be as large, and isn't given as a value. It has hardly been tested at this nucleus, and may be several times off.", "Spin–orbit coupling is left out, which can move the gradients at and beside Ir. In our tests it moved some heavy elements' by next to nothing, and Bi's in Bi₂Se₃ by over half.", "The gradients are those of the magnetic state, whose order, uneven filling of the orbitals or slight distortion can give a site a gradient or an asymmetry that the structure's symmetry forbids."], "caution": "The crystal's structure or ground state is in some doubt; see the notes after the results.", "structure": {"cell": {"a": 6.801, "b": 7.263, "c": 7.555}, "sites": [["Ni", "8f", 0.25, 0.25, 0.25], ["Ni", "8i", 0, 0, 0.2169], ["Ir", "8g", 0.2936, 0, 0], ["Si", "8h", 0, 0.2273, 0]], "relaxed_in": "r²SCAN", "starting_structure": "a calculated one from the Alexandria database"}, "values": {"sites": {"Ir": {"isomer_shift_mm_per_s": 0.02, "quadrupole_splitting_mm_per_s": -1.28, "Vzz_1e21_V_per_m2": -7.92, "asymmetry": 0.56, "Vzz_axis": "along c", "contact_hyperfine_field_T": null}}}, "ground_state": {"method": "r²SCAN", "program": "dft", "energy_above_hull_meV_per_atom": 19, "magnetic_order": "ferromagnetic", "kind_of_order_is_decided_in_this_method": false}, "notes_on_the_results": {"notes": ["The parameters are for atoms at rest. Velocities are for the γ ray of 73 keV. The splitting has the sign of eQVzz, for the ground level's tabulated quadrupole moment Q of +751 mb (Stone, IAEA, INDC(NDS)-0833, 2021).", "At Ir the calculation gives a contact hyperfine field of −29.3 T, counted as positive along the crystal's net spin moment.", "By Löwdin's projections in the DFT code, Ir's d orbitals hold 8.12 electrons, and dxy + dx²−y² − (dxz + dyz)/2 − dz² is −0.05, with z along the axis of Vzz. These counts move charge from anions to cations, so they compare only between sites with like neighbours, and to about 0.03 electron. A positive imbalance makes Vzz more positive, but uneven p orbitals, which aren't counted, often outweigh it.", "The isomer shift is against Ir metal, from the density at the nucleus by a straight line that is fitted to the measured shifts of 7 sites. So few sites make the known error itself unsure, and five of them are complex ions, which we calculated in salts of our own choice.", "The remaining notes are on the crystal's structure and ground state.", "The magnetic order is undecided, since the lowest states are too close to rank with confidence. DFT often gives a metal weak moments that the real one lacks, so this one's may not be real."]}, "run_times": {"this_property": ["r²SCAN single point with electric field gradients (8 atoms, 17×17×17 k-mesh, spin-polarised): 1.9 min on 16 vCPUs (Intel Xeon).", "r²SCAN single point with electric field gradients on a coarser k-mesh as a check (8 atoms, 13×13×13 k-mesh, spin-polarised): 99 s on 16 vCPUs (Intel Xeon).", "r²SCAN single point (8 atoms, 10×10×10 k-mesh, spin-polarised): 37 s on 16 vCPUs (AMD EPYC).", "Together these used 66 vCPU-minutes."]}}